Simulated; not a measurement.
{"formula": "MgZnAl2", "space_group": "I4/mmm", "property": "Bader charges", "method": {"name": "r²SCAN, with Bader's analysis of the density", "program": "our DFT code", "known_error": "In our tests on over 100 crystals, our DFT code's and VASP's mean charges of an element differed by 0.01 e in the median, and by about 0.3 e at most, in perchlorates, where our DFT code's match a calculation with all the electrons."}, "notes": ["A Bader charge is not an oxidation state: in a salt it's usually smaller, and in an alloy it also counts how the atoms share the space.", "Our own script averages the atoms' charges, and gives any maximum of the density on a bond between two like atoms of a non-metal or metalloid to those atoms.", "Electrons between the atoms, as in an electride, count as an atom's unless the density has a maximum there."], "structure": {"cell": {"a": 4.022, "c": 8.423}, "sites": [["Mg", "2a", 0, 0, 0], ["Zn", "2b", 0, 0, 0.5], ["Al", "4d", 0, 0.5, 0.25]], "relaxed_in": "r²SCAN", "starting_structure": "a calculated one from the Alexandria database"}, "values": {"mean_charges_e": {"Mg": 1.55, "Zn": -0.78, "Al": -0.38}, "mean_basin_volumes_Å3": {"Mg": 6.0, "Zn": 20.8, "Al": 20.7}}, "ground_state": {"method": "r²SCAN", "program": "our DFT code", "energy_above_hull_meV_per_atom": 93, "magnetic_order": "none"}, "run_times": {"this_property": ["Our DFT code, r²SCAN single point with Bader charges (4 atoms, 3,200 k-points): 29 s on 4 vCPUs (Intel Xeon)."]}}